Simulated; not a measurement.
{"kind": "a ferroelectric domain wall in a random alloy", "material": "Ga₀.₈₁₅Sc₀.₁₈₅N", "phase": "wurtzite (P6₃mc), whose non-polar parent has flat hexagonal layers. That phase is assumed, and needn't be the stable one, nor switch in practice", "condition": "on its own relaxed lattice", "wall": "180° wall on (10-10), the zigzag inversion boundary IDB*", "method": "Plane-wave PAW DFT at 0 K, with no applied field and no zero-point energy, in the DFT code, whose builds are named with the runs below. The main method is r²SCAN+rVV10, on whose forces the structures were relaxed. The periodic cell has 216 sites and two walls, and is 25 Å long. It holds one random arrangement (number 2), with the guests spread evenly over the planes, and its lattice is the single domain's, relaxed in the host's shape. The wall's energy is the mean of four walls, from two cells in which the domains have changed places, so that the alloy's local preference for either domain cancels. One wall was then put at four places, 2.8 Å apart, which climbing elastic bands join, with the wall held flat, so that all the rows of atoms in one plane reverse together. A wall that moves row by row meets lower barriers. The learned potential PET-MAD proposed starts and steps. It relaxed 6 shaken copies of each single domain, 11 of each place of the wall and several starting paths for each band, and DFT tried the lowest. A copy of a single domain in which a row had reversed wasn't counted, though in a rich alloy one can be lower. The values in r²SCAN, PBEsol, LDA and HSE06 are single points on the main method's structures, stretched as each one's lattice of the pure host is, which tend to agree better than separate relaxations would. In a rich alloy the pure host's stretch leaves the other methods under stress. The DFT code's energies are on a shifted 2×2×1 k-mesh, at a cutoff of 540 eV (510 in HSE06). Its search for lower electronic states was on for each of those points, which were closed shells, without spin.", "numerical_checks": "One arrangement in a small cell is only a sample. Along one series of AlScN the wall's energy strayed from a smooth trend by up to about 20%. Barriers hold only for the cell that is named, since in AlN eight lone defects' effects on one changed by 100% of their mean size, on average, in a cell of twice the area.", "series": ["The 180° wall on (10-10), the zigzag inversion boundary IDB*, in GaN alloyed with Sc, in arrangement 2, changing the share of its Ga that is replaced", "The 180° wall on (10-10), the zigzag inversion boundary IDB*, in GaN with about 19% of its Ga replaced, in arrangement 2, changing the guests"], "lab_check": "No measured barrier or binding energy was found, nor any directly measured wall energy, so those are unchecked. The main method met five of six marks on walls' structure and gap, which were set beforehand. At GaN's (10-10) wall one domain's Ga layers lie 7.5 pm along c from the other's N layers, against a measured 8 ± 1 (7% less), and the wall expands by 4.7 pm, against 0 ± 4, which is the miss (1.7% of the planes' spacing; Labat et al., doi:10.1021/acsnano.5b03857). That plane is lower than (11-20), as is seen. The gap there is unchanged within 0.4%, where luminescence suggests a fall of 0.55% (arXiv:1607.04036). That met its mark only barely, so small changes of a gap shouldn't be trusted. In GaN with 31% Sc, the steps between facing columns are 2% larger for the metals, and 15% smaller for N, than those imaged in a film that its authors modelled at that share (arXiv:2312.08645).", "wall_energy_mJ_per_m2": {"r²SCAN+rVV10": 252, "r²SCAN": 236, "PBEsol": 232, "LDA": 253, "HSE06": 227}, "mean_barrier_of_the_three_steps_in_both_directions_mJ_per_m2": {"r²SCAN+rVV10": 430, "r²SCAN": 426, "PBEsol": 403, "LDA": 429, "HSE06": 427}, "agreement": "The methods agree on the sign of the wall's energy, and span 10% of the largest value. The methods agree on the sign of the mean barrier to one step of the wall, and span 6% of the largest value.", "frame": "The wall lies in the xy plane, with the domain A above it and B below, and a step moves it upwards, so that B grows. From the non-polar parent, A's cations are shifted against its anions towards +x, and B's towards −x, and at a 90° wall both towards +z as well. A row is a line of atoms along x.", "steps": [{"band": 1, "cations_in_the_rows_that_reverse": {"Sc": 2, "Ga": 10}, "barrier_upwards_and_downwards_eV": {"r²SCAN+rVV10": [2.491, 2.636], "r²SCAN": [2.479, 2.62], "PBEsol": [2.361, 2.488], "LDA": [2.466, 2.605], "HSE06": [2.488, 2.617]}}, {"band": 2, "cations_in_the_rows_that_reverse": {"Ga": 10, "Sc": 2}, "barrier_upwards_and_downwards_eV": {"r²SCAN+rVV10": [2.627, 2.554], "r²SCAN": [2.607, 2.536], "PBEsol": [2.47, 2.405], "LDA": [2.598, 2.523], "HSE06": [2.602, 2.537]}}, {"band": 3, "cations_in_the_rows_that_reverse": {"Sc": 2, "Ga": 10}, "barrier_upwards_and_downwards_eV": {"r²SCAN+rVV10": [3.09, 2.884], "r²SCAN": [3.077, 2.88], "PBEsol": [2.887, 2.702], "LDA": [3.019, 2.812], "HSE06": [3.083, 2.895]}}], "in_r²SCAN+rVV10": {"lattice_Å": {"a": 3.242, "c": 5.196}, "shift_between_the_domains_as_a_share_of_the_pure_host's": 0.969, "wall's_area_in_the_cell_Å2": 101.1, "pure_host's_wall_energy_mJ_per_m2": 343, "bonds_and_charges": {"about": "An ion's neighbours are the counter-ions within 1.27 times the mean of its three shortest bonds.", "in_a_single_domain": {"Ga": {"ions_by_number_of_neighbours": {"4": 88}, "shortest_mean_longest_bond_Å": [1.917, 1.954, 2.004], "least_and_most_Bader_charge": [1.64, 1.67]}, "N": {"least_and_most_Bader_charge": [-1.77, -1.66]}, "Sc": {"ions_by_number_of_neighbours": {"4": 20}, "shortest_mean_longest_bond_Å": [2.039, 2.07, 2.126], "least_and_most_Bader_charge": [1.88, 1.91]}}, "within_2.9_Å_of_the_walls": {"Ga": {"ions_by_number_of_neighbours": {"4": 40}, "shortest_mean_longest_bond_Å": [1.899, 1.948, 2.053], "least_and_most_Bader_charge": [1.63, 1.68]}, "N": {"least_and_most_Bader_charge": [-1.75, -1.65]}, "Sc": {"ions_by_number_of_neighbours": {"4": 8}, "shortest_mean_longest_bond_Å": [2.04, 2.071, 2.117], "least_and_most_Bader_charge": [1.9, 1.91]}}}}, "gap_on_the_k-mesh,_which_misses_Γ,_in_a_single_domain_and_with_the_walls_eV": {"r²SCAN+rVV10": [3.5, 3.43], "HSE06": [4.31, 4.24]}, "structure_in_r²SCAN+rVV10": {"about": "The atoms within 2.9 Å of the plane where the domains were joined, in Å.", "cell": [[10.392, 0.0, 0.0], [0.0, 9.727, 0.0], [0.0, 1.613, 25.357]], "atoms": ["Sc -0.325 6.458 -1.868", "N 2.853 6.490 -1.892", "Ga -0.354 -0.015 -1.898", "N 2.868 0.021 -1.873", "Ga -0.374 3.289 -1.874", "N 2.921 3.246 -1.766", "Ga 4.824 6.510 -1.917", "N 7.998 6.487 -1.893", "Ga 4.839 -0.016 -1.829", "N 8.105 -0.114 -1.941", "Ga 4.862 3.251 -1.867", "N 8.080 3.380 -1.935", "Ga 2.262 8.108 -0.997", "N 0.294 8.181 -0.968", "Ga 2.216 1.644 -0.983", "N 0.167 1.637 -1.012", "Ga 2.306 4.866 -0.926", "N 0.335 4.776 -0.883", "Ga 7.431 8.084 -0.999", "N 5.439 8.086 -0.961", "Sc 7.593 1.628 -0.962", "N 5.482 1.626 -0.994", "Ga 7.405 4.903 -0.987", "N 5.429 4.897 -1.062", "Ga 0.327 8.090 0.967", "N 2.296 8.009 0.937", "Ga 0.275 1.669 0.959", "N 2.233 1.727 0.937", "Ga 0.376 4.847 1.048", "N 2.411 4.885 1.027", "Ga 5.545 8.109 0.980", "N 7.542 8.099 0.979", "Ga 5.564 1.622 0.970", "N 7.548 1.635 1.109", "Sc 5.418 4.889 0.990", "N 7.535 4.867 0.985", "Sc 2.894 9.739 1.844", "N -0.269 9.733 1.789", "Ga 2.937 3.235 1.891", "N -0.297 3.256 1.934", "Ga 2.946 6.509 1.921", "N -0.282 6.480 1.903", "Ga 8.171 9.710 1.886", "N 4.954 9.733 1.768", "Ga 8.141 3.274 1.936", "N 4.879 3.141 1.929", "Ga 8.148 6.480 1.881", "N 4.885 6.616 1.989"]}, "run_times": ["r²SCAN+rVV10 relaxation of the unit cell, with starts or steps proposed by the learned potential PET-MAD, and its Berry phases (4 atoms): 25 s on 8 vCPUs (AMD EPYC).", "r²SCAN+rVV10 relaxations and elastic bands of a clean wall in the DFT code, with starts or steps proposed by the learned potential PET-MAD (36 atoms): 317 s on 8 vCPUs (AMD EPYC).", "r²SCAN+rVV10 single points, with a search for lower electronic states (36 atoms): 57 s on 8 vCPUs (AMD EPYC).", "r²SCAN+rVV10 relaxations of the alloy's two single domains, in the DFT code, with starts or steps proposed by the learned potential PET-MAD (216 atoms): 561 s on 16 vCPUs (AMD EPYC).", "r²SCAN+rVV10 relaxations of the alloy with the wall at one place, in the DFT code, with starts or steps proposed by the learned potential PET-MAD, 5 runs (216 atoms): 267 to 428 s each on 16 vCPUs (AMD EPYC, Intel Xeon).", "r²SCAN+rVV10 elastic bands of one step of the wall, in the DFT code, with starts or steps proposed by the learned potential PET-MAD, 3 runs (216 atoms): 1,437 to 2,492 s each on 16 vCPUs (AMD EPYC, Intel Xeon).", "r²SCAN+rVV10 single points, with a search for lower electronic states (216 atoms): 2,429 s on 16 vCPUs (AMD EPYC).", "r²SCAN relaxation of the unit cell, with starts or steps proposed by the learned potential PET-MAD, and its Berry phases (4 atoms): 25 s on 8 vCPUs (AMD EPYC).", "r²SCAN single points, with a search for lower electronic states (216 atoms): 1,897 s on 16 vCPUs (Intel Xeon).", "PBEsol relaxation of the unit cell, with starts or steps proposed by the learned potential PET-MAD, and its Berry phases (4 atoms): 22 s on 8 vCPUs (AMD EPYC).", "PBEsol single points, with a search for lower electronic states (216 atoms): 650 s on 16 vCPUs (AMD EPYC).", "LDA relaxation of the unit cell, with starts or steps proposed by the learned potential PET-MAD, and its Berry phases (4 atoms): 28 s on 8 vCPUs (AMD EPYC).", "LDA single points, with a search for lower electronic states (216 atoms): 658 s on 16 vCPUs (AMD EPYC).", "HSE06 relaxation of the unit cell, with starts or steps proposed by the learned potential PET-MAD (4 atoms): 28 s on 8 vCPUs (AMD EPYC).", "HSE06 single points, with a search for lower electronic states (216 atoms): 227 s on one H200."]}